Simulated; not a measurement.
{"formula": "LaYNi2B2N2", "space_group": "P4mm", "property": "electric field gradients and quadrupole couplings", "method": {"name": "r²SCAN", "program": "our DFT code", "known_error": "In our tests on 74 crystals, 83 quadrupole couplings of various elements lay typically 10% from the measured ones, and within 25% four times in five, though small ones can be far off."}, "notes": ["The gradients are for atoms at rest. Vzz is the tensor's principal value of largest size. A coupling is the size of eQVzz/h, for the isotope's tabulated quadrupole moment Q (Stone, IAEA, INDC(NDS)-0833, 2021). A site's number counts its element's sites in the structure's order.", "The gradient at Ni is less sure than the known error says. In our repeats of gradients over 0.3 × 10²¹ V/m² that passed our other checks, our DFT code's and VASP's sizes differed by over a quarter at 17 of 48 sites of Ni and 12 of 44 of Ir, against 4% of all others."], "structure": {"cell": {"a": 3.594, "c": 7.582}, "sites": [["La", "1a", 0, 0, 0], ["Y", "1b", 0.5, 0.5, 0.3428], ["Ni", "2c", 0.5, 0, 0.6682], ["B", "1a", 0, 0, 0.5187], ["B", "1b", 0.5, 0.5, 0.8273], ["N", "1a", 0, 0, 0.3278], ["N", "1b", 0.5, 0.5, 0.0208]], "relaxed_in": "r²SCAN", "starting_structure": "a calculated one from the Open Quantum Materials Database"}, "values": {"sites": {"La": {"Vzz_1e21_V_per_m2": 1.54, "asymmetry": 0.0, "isotope": "139La", "quadrupole_coupling_size_MHz": 7.67, "highest_NQR_line_MHz": 1.64}, "Y": {"Vzz_1e21_V_per_m2": -3.31, "asymmetry": 0.0}, "Ni": {"Vzz_1e21_V_per_m2": -0.94, "asymmetry": 0.75, "isotope": "61Ni", "quadrupole_coupling_size_MHz": 3.68, "highest_NQR_line_MHz": 2.0}, "B1": {"Vzz_1e21_V_per_m2": -1.67, "asymmetry": 0.0, "Vzz_axis": "along c (towards a neighbouring N)", "isotope": "11B", "quadrupole_coupling_size_MHz": 1.64, "highest_NQR_line_MHz": 0.82}, "B2": {"Vzz_1e21_V_per_m2": -1.3, "asymmetry": 0.0, "Vzz_axis": "along c (towards a neighbouring N)", "isotope": "11B", "quadrupole_coupling_size_MHz": 1.27, "highest_NQR_line_MHz": 0.637}, "N1": {"Vzz_1e21_V_per_m2": -2.3, "asymmetry": 0.0, "isotope": "14N", "quadrupole_coupling_size_MHz": 1.14, "highest_NQR_line_MHz": 0.854}, "N2": {"Vzz_1e21_V_per_m2": 0.59, "asymmetry": 0.0, "isotope": "14N", "quadrupole_coupling_size_MHz": 0.291, "highest_NQR_line_MHz": 0.218}}}, "ground_state": {"method": "r²SCAN", "program": "our DFT code", "energy_above_hull_meV_per_atom": 44, "magnetic_order": "none"}, "notes_on_the_results": {"notes": ["By Löwdin's projections, B1's p orbital along the axis of Vzz holds 0.90 electrons, and the two across it 0.85 each on average; B2's p orbital along the axis of Vzz holds 0.88 electrons, and the two across it 0.83 each on average. These counts move charge from anions to cations, so they compare only between sites with like neighbours, and to about 0.03 electron. In our tests an imbalance of under 0.2 electron followed the gradient poorly.", "At La, Y, Ni, N1 and N2, a coarser mesh of k-points may change the gradient by up to a quarter, or by 0.04 × 10²¹ V/m² where it is small."]}, "run_times": {"this_property": ["Our DFT code, r²SCAN single point with electric field gradients (8 atoms, 4,046 k-points): 19 s on 16 vCPUs (AMD EPYC).", "Our DFT code, r²SCAN single point with electric field gradients (8 atoms, 1,960 k-points): 38 s on 4 vCPUs (AMD EPYC).", "Our DFT code, r²SCAN single point (8 atoms, 968 k-points): 30 s on 4 vCPUs (AMD EPYC).", "Together these used 9.6 vCPU-minutes."]}}